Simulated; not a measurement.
{"formula": "TiNiP2", "space_group": "Pnma", "property": "Bader charges", "method": {"name": "r²SCAN, with Bader's analysis of the density", "program": "our DFT code", "known_error": "In our tests on over 100 crystals, our DFT code's and VASP's mean charges of an element differed by 0.01 e in the median, and by about 0.3 e at most, in perchlorates, where our DFT code's match a calculation with all the electrons."}, "notes": ["Sites are numbered by element in the order of the structure's list, and are given only where an element's atoms differ by 0.05 e or more.", "A Bader charge is not an oxidation state: in a salt it's usually smaller, and in an alloy it also counts how the atoms share the space.", "Our own script averages the atoms' charges, and gives any maximum of the density on a bond between two like atoms of a non-metal or metalloid to those atoms.", "Electrons between the atoms, as in an electride, count as an atom's unless the density has a maximum there."], "values": {"mean_charges_e": {"Ti": 1.47, "Ni": 0.08, "P": -0.78}, "charges_of_unlike_sites_e": {"P1": -0.91, "P2": -0.65}, "mean_basin_volumes_Å3": {"Ti": 9.1, "Ni": 10.9, "P": 16.4}}, "structure": {"cell": {"a": 5.227, "b": 3.309, "c": 12.229}, "sites": [["Ti", "4c", 0.018, 0.25, 0.1695], ["Ni", "4c", 0.0156, 0.25, 0.4143], ["P", "4c", 0.1377, 0.25, 0.694], ["P", "4c", 0.1856, 0.25, 0.964]], "relaxed_in": "r²SCAN", "starting_structure": "a calculated one from the Alexandria database"}, "ground_state": {"method": "r²SCAN", "program": "our DFT code", "energy_above_hull_meV_per_atom": 60, "magnetic_order": "none"}, "run_times": {"this_property": ["Our DFT code, r²SCAN single point with Bader charges (16 atoms, 396 k-points): 18 s on 16 vCPUs (AMD EPYC)."]}}